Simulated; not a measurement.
{"formula": "AgCuCdSiSe4", "space_group": "I-4", "property": "self-trapping of a carrier as a small polaron", "of": {"carrier": "electron"}, "method": {"name": "r²SCAN supercell at one k-point, searched from several distortions in PBEsol, with the carrier's self-interaction avoided by taking its energy from an orbital of the distorted, neutral cell and its forces from a run with a twentieth of it", "program": "VASP 6.6.1, with our DFT code for the permittivities", "known_error": "In 34 cases in oxides and halides, of which only three were free holes, it agreed with measurement on whether a carrier traps itself."}, "notes": ["A starting distortion around a single atom was calculated for Cd and Si, and for no other element.", "Only a few of the crystal's bonds and sites were distorted, so a trap elsewhere isn't ruled out.", "The remaining notes are on the crystal's structure and ground state.", "r²SCAN puts Cu's and Ag's filled d levels too high, so such a compound's gap is typically 0.6 to 1.1 eV too narrow, and can close."], "values": {"trapping_energy_eV": 0.0}, "structure": {"cell": {"a": 5.832, "c": 11.269}, "sites": [["Ag", "2a", 0, 0, 0], ["Cu", "2b", 0, 0, 0.5], ["Cd", "2c", 0, 0.5, 0.25], ["Si", "2d", 0, 0.5, 0.75], ["Se", "8g", 0.2054, 0.2622, 0.6265]], "relaxed_in": "r²SCAN", "starting_structure": "a calculated one from the Open Quantum Materials Database"}, "ground_state": {"method": "r²SCAN", "program": "our DFT code", "energy_above_hull_meV_per_atom": 12, "magnetic_order": "none"}, "notes_on_the_results": {"notes": ["The supercell has 48 atoms, and its images lie 10.8 Å apart. In that cell, at one mean-value k-point, away from Γ, VASP relaxed two starting distortions with PBEsol, in which none bound the electron, and then the likeliest of them with r²SCAN. In r²SCAN, at that k-point, the undistorted cell's lowest empty orbital is 51% on Se, 21% on Cd, 14% on Si, 10% on Cu and 5% on Ag, counting only what lies within spheres about the atoms, which would miss much of it if it is s-like.", "No self-trapped electron was found. From the likeliest starting structure it spread too far to count as localised in both functionals, even when the forces that it exerts on the atoms were artificially increased. So the trapping energy is given as 0. A large polaron, wider than the cell, isn't ruled out."]}, "run_times": {"this_property": ["Our DFT code, r²SCAN single point (8 atoms, 4×4×4 k-mesh): 8 s on 4 vCPUs (AMD EPYC).", "Our DFT code, r²SCAN DFPT Γ-point phonons, permittivity and Born charges with their ground state (8 atoms, 200 k-points, further k-points of its own for the field's response): 75 s on 16 vCPUs (AMD EPYC).", "pydefect, finite-size charge corrections: 3 s on 4 vCPUs (AMD EPYC)."]}}